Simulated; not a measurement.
{"material": "Mg2Rh5GeB2", "space_group": "P4/mbm (127)", "method": "Plane-wave PAW DFT in our DFT code, on a perfect, fully ordered crystal, which may really be disordered, or stable only at another pressure or temperature. The main method, r²SCAN, relaxed it at 0 K within its space group, and searched its primitive cell for a lower electronic or magnetic state. Its Fermi surface is in r²SCAN, PBEsol, LAK (the meta-GGA of Lebeda, Aschebrock and Kümmel), HSE06 and r²SCAN with spin–orbit coupling, all from that structure and any moments, with no further search. Spin–orbit coupling is left out unless it's named. The interpolated bands were cut into sheets at a row of energies, for a thermal mean at 295 K, and Chambers's formula was summed over the electrons' semiclassical orbits on them, without magnetic breakdown. Except in any section on phonons, the scattering isn't calculated. Every state is assumed to have either the same mean free path λ or the same relaxation time, whose size then cancels from the weak-field Hall coefficient. In PBEsol, LAK, HSE06 and r²SCAN with spin–orbit coupling the sheets are the program's coarser ones, since the run with the usual ones failed. The Hall tensors for assumed scattering in PBEsol, LAK, HSE06 and r²SCAN with spin–orbit coupling, at 295 K, and any bands' parts of them, come instead from further runs, in which our own code summed the weak-field limit of Chambers's formula over the sheets' triangles, with no orbits. Those sheets were cut at the usual accuracy, though in r²SCAN with spin–orbit coupling without the program's optional refinement.", "definitions": "The Hall tensor R is that of E = (R B) × J, and is negative for electrons. Its mean is a third of its trace. The Hall density is 1/|eR|, from that mean, and counts the carriers only for a single round pocket. ρλ is the resistivity times an equal path, and its mean is that of the mean conductivity. The Hall mobility is the size of the mean R over the mean resistivity, so in an anisotropic metal it mixes directions. It's left out where the anisotropy is extreme, or puts it above the mobility for every choice of axes. The ballistic conductance is per area of the named plane. x lies along a, y in the plane of a and b, and z at right angles to both.", "tests": "Our tests, as shares of a Hall tensor's largest component (or of 0.5e-10 m³/C, if that is more), for assumed scattering: in the main method, finer meshes and sheets moved about 4,000 metals' tensors at 0 K by a median 0.3%, about one in 100 by over 10%, and the worst by 56%. Our own sum over the triangles stands in for the orbits where the usual sheets failed, where ρλ differs over tenfold between directions, or where the tensors at 0 and 295 K lie very far apart. In PBEsol, VASP with BoltzTraP2 repeated 131 cells of up to 8 atoms within a median 2.5% for equal paths and 5% for equal times, though a tenth were over about 20% off, and the worst 73%. The finer settings moved the mean transverse magnetoresistance at 100 T nm by a median 0.3% of itself and up to 20%, where it's over 0.001%. HSE06's k-mesh is twice as coarse as the others', and neither it nor the phonons' meshes were tested.", "lab_check": "Our Hall coefficients missed their lab check, which was fixed beforehand for equal paths. In 15 nonmagnetic compounds at room temperature, two of them silicides and none an aluminide, the main method's differed from the measured ones by a median 59%, with one sign wrong, and 5 of 14 elements' signs were wrong too. For equal times the compounds' differed by 57%, with no sign wrong. With the phonons' own scattering they differed by 39%, with no sign wrong, in the 14 that gave a value. Most of the measurements are of films or were read off figures, and three doubtful ones were left out. Other studies of three of our worst misses, which we looked for only afterwards, differ from those used by up to tenfold and lie nearer to ours, so these figures may overstate our errors up to twofold.", "doubts": ["Some of these results are doubtful; see the notes after them."], "with_the_phonons'_scattering": "Its phonons weren't calculated, so its stability is unchecked too.", "Hall_coefficient_at_295_K_for_assumed_scattering_1e-10_m3_C": {"r²SCAN": {"equal_mean_free_paths": {"field along a": 11.9, "field along c": 9.08, "mean": 11.0}, "equal_relaxation_times": {"field along a": 11.2, "field along c": 7.21, "mean": 9.9}}, "PBEsol": {"equal_mean_free_paths": {"field along a": 12.0, "field along c": 9.19, "mean": 11.0}, "equal_relaxation_times": {"field along a": 11.5, "field along c": 7.5, "mean": 10.1}}, "LAK": {"equal_mean_free_paths": {"field along a": 11.1, "field along c": 8.89, "mean": 10.4}, "equal_relaxation_times": {"field along a": 10.5, "field along c": 7.77, "mean": 9.59}}, "HSE06": {"equal_mean_free_paths": {"field along a": 11.1, "field along c": 14.2, "mean": 12.2}, "equal_relaxation_times": {"field along a": 10.6, "field along c": 11.6, "mean": 11.0}}, "r²SCAN with spin–orbit coupling": {"equal_mean_free_paths": {"field along a": 11.6, "field along c": 10.4, "mean": 11.2}, "equal_relaxation_times": {"field along a": 10.9, "field along c": 7.96, "mean": 9.94}}}, "its_mean_for_equal_paths": {"sign": "All 5 methods with a value have it positive, though they share that assumption.", "range_across_methods_1e-10_m3_C": 1.8, "as_percent_of_their_mean_size": 16.0}, "from_that_mean": {"r²SCAN": {"sign": "as of holes", "Hall_density_1e22_per_cm3": 0.569, "Hall_density_per_atom": 0.0721, "Hall_mobility_for_each_nm_of_path_cm2_V_s": 3.71}, "PBEsol": {"sign": "as of holes", "Hall_density_1e22_per_cm3": 0.565, "Hall_density_per_atom": 0.0716, "Hall_mobility_for_each_nm_of_path_cm2_V_s": 3.7}, "LAK": {"sign": "as of holes", "Hall_density_1e22_per_cm3": 0.602, "Hall_density_per_atom": 0.0762, "Hall_mobility_for_each_nm_of_path_cm2_V_s": 3.55}, "HSE06": {"sign": "as of holes", "Hall_density_1e22_per_cm3": 0.513, "Hall_density_per_atom": 0.065, "Hall_mobility_for_each_nm_of_path_cm2_V_s": 4.13}, "r²SCAN with spin–orbit coupling": {"sign": "as of holes", "Hall_density_1e22_per_cm3": 0.557, "Hall_density_per_atom": 0.0706, "Hall_mobility_for_each_nm_of_path_cm2_V_s": 3.7}}, "by_band_in_r²SCAN_for_equal_paths": {"about": "The bands near the Fermi level, upwards in energy, but for those with next to no part. Two that a screw axis sticks together on a face of the zone count as one.", "bands": [{"percent_of_the_conductivity": 0.0, "part_of_the_mean_Hall_coefficient_1e-10_m3_C": 0.058}, {"percent_of_the_conductivity": 48.4, "part_of_the_mean_Hall_coefficient_1e-10_m3_C": 12.4}, {"percent_of_the_conductivity": 51.4, "part_of_the_mean_Hall_coefficient_1e-10_m3_C": -1.44}, {"percent_of_the_conductivity": 0.1, "part_of_the_mean_Hall_coefficient_1e-10_m3_C": -0.08}]}, "magnetoresistance": {"about": "The rise of the resistivity in a field, in % and to no finer than 0.001, for equal paths. It depends only on the field times the path. A mean is over fields and currents along x, y and z. These values have no lab check.", "transverse_mean": {"r²SCAN": {"100 T nm": 4.8, "1000 T nm": 91.0}, "PBEsol": {"100 T nm": 4.8, "1000 T nm": 90.0}, "LAK": {"100 T nm": 4.6, "1000 T nm": 91.0}, "HSE06": {"100 T nm": 4.3, "1000 T nm": 88.0}, "r²SCAN with spin–orbit coupling": {"100 T nm": 6.3, "1000 T nm": 130.0}}, "longitudinal_mean": {"r²SCAN": {"100 T nm": 2.3, "1000 T nm": 40.0}, "PBEsol": {"100 T nm": 2.3, "1000 T nm": 39.0}, "LAK": {"100 T nm": 2.2, "1000 T nm": 41.0}, "HSE06": {"100 T nm": 2.1, "1000 T nm": 39.0}, "r²SCAN with spin–orbit coupling": {"100 T nm": 2.0, "1000 T nm": 29.0}}, "in_r²SCAN_at_100_T_nm": {"field along x": {"current along x": 2.9, "current along y": 5.5, "current along z": 3.6}, "field along y": {"current along x": 5.5, "current along y": 2.9, "current along z": 3.6}, "field along z": {"current along x": 5.4, "current along y": 5.4, "current along z": 1.1}}}, "Fermi_surface": {"r²SCAN": {"rho_lambda_1e-16_ohm_m2": {"along a": 35.7, "along c": 22.0, "mean": 29.6}, "mean_speed_1e5_m_s": 4.95, "ballistic_conductance_1e15_S_m2": {"(001)": 0.306, "(100)": 0.225, "(110)": 0.224, "(101)": 0.3, "(111)": 0.295}}, "PBEsol": {"rho_lambda_1e-16_ohm_m2": {"along a": 35.6, "along c": 22.6, "mean": 29.9}, "mean_speed_1e5_m_s": 4.63, "ballistic_conductance_1e15_S_m2": {"(001)": 0.3, "(100)": 0.224, "(110)": 0.223, "(101)": 0.294, "(111)": 0.289}}, "LAK": {"rho_lambda_1e-16_ohm_m2": {"along a": 36.2, "along c": 21.1, "mean": 29.2}, "mean_speed_1e5_m_s": 5.03, "ballistic_conductance_1e15_S_m2": {"(001)": 0.315, "(100)": 0.223, "(110)": 0.222, "(101)": 0.308, "(111)": 0.303}}, "HSE06": {"rho_lambda_1e-16_ohm_m2": {"along a": 37.5, "along c": 20.6, "mean": 29.5}, "mean_speed_1e5_m_s": 5.94, "ballistic_conductance_1e15_S_m2": {"(001)": 0.316, "(100)": 0.218, "(110)": 0.218, "(101)": 0.311, "(111)": 0.305}}, "r²SCAN with spin–orbit coupling": {"rho_lambda_1e-16_ohm_m2": {"along a": 36.9, "along c": 22.3, "mean": 30.3}, "mean_speed_1e5_m_s": 4.83, "ballistic_conductance_1e15_S_m2": {"(001)": 0.301, "(100)": 0.217, "(110)": 0.217, "(101)": 0.294, "(111)": 0.289}}}, "at_0_K": {"Hall_coefficient_1e-10_m3_C": {"r²SCAN": {"equal_mean_free_paths": {"field along a": 13.2, "field along c": 11.6, "mean": 12.7}, "equal_relaxation_times": {"field along a": 12.1, "field along c": 9.11, "mean": 11.1}}}, "largest_change_of_a_component_with_finer_meshes_and_sheets_in_r²SCAN": {"equal_mean_free_paths": {"1e-10_m3_C": 0.048, "percent_of_the_largest_component": 0.4}, "equal_relaxation_times": {"1e-10_m3_C": 0.043, "percent_of_the_largest_component": 0.4}}}, "copper_calculated_likewise": {"Hall_coefficient_at_295_K_1e-10_m3_C": {"with_the_phonons'_scattering": {"r²SCAN": -0.399, "PBEsol": -0.389, "RPBE": -0.477}, "equal_mean_free_paths": {"r²SCAN": -0.357, "PBEsol": -0.358, "LAK": -0.35, "HSE06": -0.375}, "equal_relaxation_times": {"r²SCAN": -0.452, "PBEsol": -0.453, "LAK": -0.444, "HSE06": -0.472}}, "transverse_magnetoresistance_at_100_T_nm_percent": {"r²SCAN": 0.027, "PBEsol": 0.027, "LAK": 0.027, "HSE06": 0.028}}, "structure_in_r²SCAN": {"conventional_cell": {"lengths_A": [9.3317, 9.3317, 2.9088], "angles_deg": [90.0, 90.0, 90.0]}, "primitive_vectors_A": [[9.3317, 0.0, 0.0], [0.0, 9.3317, 0.0], [0.0, 0.0, 2.9088]], "fractional_sites": [["Mg", 0.1745, 0.6745, 0.0], ["Mg", 0.8255, 0.3255, 0.0], ["Mg", 0.3255, 0.1745, 0.0], ["Mg", 0.6745, 0.8255, 0.0], ["Rh", 0.0, 0.5, 0.5], ["Rh", 0.5, 0.0, 0.5], ["Rh", 0.0726, 0.2131, 0.5], ["Rh", 0.9274, 0.7869, 0.5], ["Rh", 0.7869, 0.0726, 0.5], ["Rh", 0.2131, 0.9274, 0.5], ["Rh", 0.4274, 0.7131, 0.5], ["Rh", 0.5726, 0.2869, 0.5], ["Rh", 0.7131, 0.5726, 0.5], ["Rh", 0.2869, 0.4274, 0.5], ["Ge", 0.0, 0.0, 0.0], ["Ge", 0.5, 0.5, 0.0], ["B", 0.375, 0.875, 0.0], ["B", 0.625, 0.125, 0.0], ["B", 0.125, 0.375, 0.0], ["B", 0.875, 0.625, 0.0]]}, "notes_on_the_results": {"doubts": ["In HSE06 the program warned of a possible lower state, with a gap or unpaired spins, though true metals can get that warning too. None was searched for."]}, "run_times": ["r²SCAN relaxation of the crystal, with a search for lower electronic states, in our DFT code (20 atoms): 380 s on 32 vCPUs (Intel Xeon).", "r²SCAN Fermi sheets at 295 K, with their orbits in a magnetic field, in our DFT code (20 atoms): 629 s on 16 vCPUs (Intel Xeon).", "r²SCAN Fermi sheets at 0 K, with their orbits in a magnetic field, in our DFT code, 2 runs (20 atoms): 35 to 88 s each on 16 vCPUs (AMD EPYC, Intel Xeon).", "PBEsol Fermi sheets at 295 K, with their orbits in a magnetic field, in our DFT code, in which at least one calculation stopped for want of memory: 168 s on 16 vCPUs (Intel Xeon).", "PBEsol Fermi sheets at 295 K, with their orbits in a magnetic field, in our DFT code (20 atoms): 113 s on 16 vCPUs (Intel Xeon).", "LAK Fermi sheets at 295 K, with their orbits in a magnetic field, in our DFT code, in which at least one calculation stopped for want of memory: 102 s on 16 vCPUs (AMD EPYC).", "LAK Fermi sheets at 295 K, with their orbits in a magnetic field, in our DFT code (20 atoms): 54 s on 16 vCPUs (Intel Xeon).", "HSE06 Fermi sheets at 295 K, with their orbits in a magnetic field, in our DFT code, in which at least one calculation stopped for want of memory: 437 s on 16 vCPUs (AMD EPYC 9755).", "HSE06 Fermi sheets at 295 K, with their orbits in a magnetic field, in our DFT code (20 atoms): 109 s on 16 vCPUs (Intel Xeon).", "r²SCAN with spin–orbit coupling Fermi sheets at 295 K, with their orbits in a magnetic field, in our DFT code, in which at least one calculation stopped for want of memory: 597 s on 16 vCPUs (Intel Xeon).", "r²SCAN with spin–orbit coupling Fermi sheets at 295 K, with their orbits in a magnetic field, in our DFT code (20 atoms): 176 s on 16 vCPUs (Intel Xeon).", "PBEsol Fermi sheets at 295 K, for the sum over their triangles, in our DFT code, 2 runs (20 atoms): 41 to 446 s each on 16 vCPUs (AMD EPYC, Intel Xeon).", "LAK Fermi sheets at 295 K, for the sum over their triangles, in our DFT code, 2 runs (20 atoms): 83 to 212 s each on 16 vCPUs (AMD EPYC, Intel Xeon).", "HSE06 Fermi sheets at 295 K, for the sum over their triangles, in our DFT code, 2 runs (20 atoms): 313 to 648 s each on 16 vCPUs (AMD EPYC, Intel Xeon).", "r²SCAN with spin–orbit coupling Fermi sheets at 295 K, for the sum over their triangles, in our DFT code (20 atoms): 337 s on 16 vCPUs (Intel Xeon)."]}